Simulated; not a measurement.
{"formula": "Mg2Pd3Au", "space_group": "Cmmm", "property": "Bader charges", "method": {"name": "r²SCAN, with Bader's analysis of the density", "program": "our DFT code", "known_error": "In our tests on over 100 crystals, our DFT code's and VASP's mean charges of an element differed by 0.01 e in the median, and by about 0.3 e at most, in perchlorates, where our DFT code's match a calculation with all the electrons."}, "notes": ["Sites are numbered by element in the order of the structure's list, and are given only where an element's atoms differ by 0.05 e or more.", "A Bader charge is not an oxidation state: in a salt it's usually smaller, and in an alloy it also counts how the atoms share the space.", "Our own script averages the atoms' charges, and gives any maximum of the density on a bond between two like atoms of a non-metal or metalloid to those atoms.", "Electrons between the atoms, as in an electride, count as an atom's unless the density has a maximum there.", "The values leave out spin–orbit coupling."], "values": {"mean_charges_e": {"Mg": 1.6, "Pd": -0.85, "Au": -0.66}, "charges_of_unlike_sites_e": {"Pd1": -0.57, "Pd2": -0.99}, "mean_basin_volumes_Å3": {"Mg": 5.5, "Pd": 21.1, "Au": 20.4}}, "structure": {"cell": {"a": 4.14, "b": 12.428, "c": 3.684}, "sites": [["Mg", "4i", 0, 0.3404, 0], ["Pd", "2c", 0.5, 0, 0.5], ["Pd", "4j", 0, 0.1713, 0.5], ["Au", "2a", 0, 0, 0]], "relaxed_in": "r²SCAN", "starting_structure": "a calculated one from the Alexandria database"}, "ground_state": {"method": "r²SCAN", "program": "our DFT code", "energy_above_hull_meV_per_atom": 0, "magnetic_order": "none"}, "run_times": {"this_property": ["Our DFT code, r²SCAN single point with Bader charges (6 atoms, 864 k-points): 23 s on 4 vCPUs (AMD EPYC)."]}}